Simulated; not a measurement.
{"formula": "AgPd(IO3)3", "space_group": "P-1", "property": "the gap and the moments in HISS, a hybrid with two range separations", "method": {"name": "a middle-range hybrid, starting from the crystal as relaxed in r²SCAN", "program": "dft", "run_in": "HISS", "in_general": "HISS has exact exchange only at middle range (Lucero et al., 2012). Spin–orbit coupling and zero-point motion are left out. Allowing for those, in our tests it usually beat HSE06 in main-group semiconductors above 1.5 eV (tetrahedral ones mostly within 0.3), copper and silver halides, and wide-gap ionic crystals, though there it stays too narrow. Narrower gaps were too wide, and transition-metal oxides' by up to 3 eV. The DFT code gives the levels and the moments, and our own scripts find the band edges among them.", "caveats": ["The authors of HISS fitted its three parameters partly to the band gaps of a small set of solids, and this crystal may have been among them."]}, "notes": ["The DFT code calculated the crystal as relaxed in r²SCAN, with no atom moved, in HISS, which has exact exchange only at middle range, on PBE: at most 36%, where two electrons are 0.8 Å apart, and none where they meet or are far apart."], "structure": {"cell": {"a": 7.385, "b": 8.078, "c": 8.519, "alpha": 63.18, "beta": 76.7, "gamma": 82.74}, "sites": [["Ag", "2i", 0.3085, 0.164, 0.1635], ["Pd", "1a", 0, 0, 0], ["Pd", "1b", 0, 0, 0.5], ["I", "2i", 0.2588, 0.6448, 0.7632], ["I", "2i", 0.2815, 0.2054, 0.5992], ["I", "2i", 0.3045, 0.7114, 0.2145], ["O", "2i", 0.0817, 0.2222, 0.7703], ["O", "2i", 0.107, 0.861, 0.7236], ["O", "2i", 0.137, 0.2272, 0.438], ["O", "2i", 0.2198, 0.56, 0.0018], ["O", "2i", 0.2724, 0.9329, 0.014], ["O", "2i", 0.3253, 0.4466, 0.5065], ["O", "2i", 0.3319, 0.828, 0.3469], ["O", "2i", 0.4512, 0.3282, 0.8649], ["O", "2i", 0.4781, 0.764, 0.6874]], "relaxed_in": "r²SCAN", "starting_structure": "a measured one from the Crystallography Open Database"}, "values": {"band_gap_by_HISS_in_eV": 4.27, "excess_of_the_least_direct_gap_over_the_band_gap_by_HISS_in_eV": 0.06}, "notes_on_the_results": {"notes": ["Band gap (HISS): 4.27 eV, indirect, from the zone-boundary point k = (0, 0.5, 0) to the zone-boundary point k = (0.5, 0, 0). The least direct gap is 4.33 eV, at the zone-boundary point k = (0.5, 0, 0). r²SCAN's own gap is 1.87 eV, from the zone-boundary point k = (0, 0.5, 0) to the zone-boundary point k = (0.5, 0, 0.5), and its least direct gap is 1.93 eV. Here k is in the reciprocal axes of the conventional cell."]}, "run_times": {"this_calculation": ["HISS single point with band energies (28 atoms, 3×3×3 k-mesh, bands at 8 k-points): 6.0 min on 32 vCPUs (AMD EPYC)."]}}